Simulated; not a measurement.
{"formula": "MnGaAl2", "space_group": "I4/mmm", "property": "magnetic ground state among collinear orders", "method": {"name": "r²SCAN", "program": "dft", "known_error": "On metals of V to Ni other than oxides and halides in our tests, it told rightly whether a magnet has a net moment or is an antiferromagnet in 82 of 96, made strong magnets' net moments 14% too large on average, and gave moments to 13 of 22 that have no magnetic order. Its competing phases and elements may have used any of our builds. Put on one zero, their energies agreed within 0.13 meV per atom in nine of ten, but about one magnetic run in fifty ended in another state."}, "notes": ["The moments are spins alone, and a site's is that within a sphere whose radius is about 0.4 of its atom's shortest bond.", "Plain r²SCAN's moments in the antiferromagnetic metals that we tested were about right where the measured ones are large, but 1 to 2 μB too high where those are about 2 μB or less. Plain r²SCAN also gives moments, small or large, to many metals that have no magnetic order."], "caution": "Some of these results are doubtful; see the notes after them.", "structure": {"cell": {"a": 3.845, "c": 7.919}, "sites": [["Mn", "2a", 0, 0, 0], ["Ga", "2b", 0, 0, 0.5], ["Al", "4d", 0, 0.5, 0.25]], "relaxed_in": "r²SCAN", "starting_structure": "a calculated one from the Alexandria database"}, "values": {"magnetic_order": "antiferromagnetic", "kind_of_order_is_decided_in_this_method": true, "net_moment_μB_per_formula_unit": 0.0, "site_moments_μB": {"Mn": [3.19, -3.19], "Ga": [0.05, -0.05]}, "list_of_orders": [{"order": "the ground state's order (spins opposed in none of the Mn–Mn pairs at 3.80 Å and all at 4.81 Å)", "energy_meV_per_magnetic_atom": -84}, {"order": "spins opposed in all of the Mn–Mn pairs at 3.80 Å and half at 4.81 Å", "energy_meV_per_magnetic_atom": -16.5}, {"order": "parallel spins", "energy_meV_per_magnetic_atom": 0}, {"order": "spins opposed in half of the Mn–Mn pairs at 3.80 Å and half at 4.81 Å", "energy_meV_per_magnetic_atom": 96}]}, "ground_state": {"method": "r²SCAN", "program": "dft", "energy_above_hull_meV_per_atom": 23}, "notes_on_the_results": {"notes": ["By their coarse meshes of k-points, the list's energies can be several meV off.", "Spins are parallel out to 3.85 Å, and opposed in all of the Mn–Mn pairs at 4.80 Å and in none at 5.44 Å. The spins form alternating (001) layers, 4.0 Å apart.", "This is the lowest state found from five collinear starts. The list's distances and energies, per Mn, are from rougher runs with fewer k-points, on the structure relaxed from parallel spins. With the two compared states relaxed and with the full k-points, this state lies 95 meV per Mn below parallel spins. The list leaves out the state without moments, which lies at +836."]}}